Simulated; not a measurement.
{"formula": "NaLi2TiCl6", "space_group": "P1", "property": "Bader charges", "method": {"name": "r²SCAN+U (U = 1.4 eV on Ti), with Bader's analysis of the density", "program": "our DFT code", "known_error": "In our tests on over 100 crystals, our DFT code's and VASP's mean charges of an element differed by 0.01 e in the median, and by about 0.3 e at most, in perchlorates, where our DFT code's match a calculation with all the electrons."}, "notes": ["A Bader charge is not an oxidation state: in a salt it's usually smaller, and in an alloy it also counts how the atoms share the space.", "Our own script averages the atoms' charges, and gives any maximum of the density on a bond between two like atoms of a non-metal or metalloid to those atoms.", "The remaining notes are on the crystal's structure and ground state.", "In our tests on five chlorides and bromides, the gap in r²SCAN with a U was up to 1.5 eV too narrow.", "r²SCAN+U can choose the wrong magnetic order, or give one to a crystal that really has none.", "A U can give moments to a compound with one d electron that really has none, as it does the metal SrVO₃, and VO₂, whose ions really pair.", "With a U, an order of the d orbitals can distort a crystal far more than it really does."], "caution": "The crystal's structure or ground state is in some doubt; see the notes after the results.", "values": {"mean_charges_e": {"Na": 0.88, "Li": 0.92, "Ti": 1.95, "Cl": -0.78}, "mean_basin_volumes_Å3": {"Na": 9.0, "Li": 3.8, "Ti": 9.6, "Cl": 31.0}}, "structure": {"cell": {"a": 6.394, "b": 6.428, "c": 6.994, "alpha": 90.49, "beta": 116.89, "gamma": 119.6}, "sites": [["Na", "1a", 0, 0, 0], ["Li", "1a", 0.5906, 0.2942, 0.8907], ["Li", "1a", 0.6173, 0.815, 0.4207], ["Ti", "1a", 0.9829, 0.4912, 0.4696], ["Cl", "1a", 0.1193, 0.2405, 0.6906], ["Cl", "1a", 0.1267, 0.4341, 0.2168], ["Cl", "1a", 0.4567, 0.8854, 0.69], ["Cl", "1a", 0.5252, 0.0967, 0.213], ["Cl", "1a", 0.789, 0.6933, 0.2156], ["Cl", "1a", 0.814, 0.5715, 0.6925]], "relaxed_in": "r²SCAN+U (U = 1.4 eV on Ti)", "starting_structure": "a calculated one from the Alexandria database"}, "ground_state": {"method": "r²SCAN+U", "program": "our DFT code", "energy_above_hull_meV_per_atom": 11, "magnetic_order": "ferromagnetic", "kind_of_order_is_decided_in_this_method": false}, "notes_on_the_results": {"notes": ["The remaining notes are on the crystal's structure and ground state.", "The crystal's relaxation began in space group R3 with 10 atoms in the primitive cell, and didn't keep that symmetry.", "The magnetic order is undecided, since the lowest states are too close to rank with confidence.", "The gap depends on the order: in r²SCAN+U and on the same k-points, another state, with opposed spins and no net moment, has a gap that is 0.12 eV wider."]}, "run_times": {"this_property": ["Our DFT code, r²SCAN+U single point with Bader charges (10 atoms, 216 k-points, spin-polarised): 44 s on 16 vCPUs (Intel Xeon)."]}}